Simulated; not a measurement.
{"formula": "HfSi2", "space_group": "Cmcm", "property": "core-level shift in X-ray photoemission", "of": {"line": "Hf 4f", "reference": "hafnium, in space group 194"}, "method": {"name": "r²SCAN without spin–orbit coupling, with a core electron lifted to the Fermi level on one atom in a supercell of 54 atoms, and the valence electrons relaxed (ΔSCF). Our own script subtracts the reference crystal's result", "program": "VASP 6.6.1", "known_error": "In our tests on 43 lines of metals it missed the measured shifts by 0.3 eV on average, and Pd's and Pt's in intermetallics were about 0.6 too high."}, "notes": ["A positive shift is a higher binding energy than the reference's. The initial-state part is from the level's depth in the ground state, and the screening part is positive where the hole is screened less well than in the reference. Satellites, vibrations and surfaces are left out.", "The level's depth is from the crystal's own cell, and the screening part from two runs of the supercell with the same settings, with the hole and without. There the hole's atom is a species of its own, and the others may have softer PAW files.", "The reference was calculated at its measured structure."], "values": {"binding_energy_from_the_fermi_level_eV": 14.47, "binding_energy_shift_eV": 0.27, "initial_state_part_eV": 0.08, "screening_part_eV": 0.19, "counted_from": "the Fermi level", "reference_counted_from": "the Fermi level"}, "structure": {"cell": {"a": 3.655, "b": 14.587, "c": 3.642}, "sites": [["Hf", "4c", 0, 0.1058, 0.25], ["Si", "4c", 0, 0.4468, 0.25], ["Si", "4c", 0, 0.7498, 0.25]], "relaxed_in": "r²SCAN", "starting_structure": "a measured one from the Crystallography Open Database"}, "ground_state": {"method": "r²SCAN", "program": "our DFT code", "energy_above_hull_meV_per_atom": 10, "magnetic_order": "none"}, "run_times": {"this_property": ["VASP, r²SCAN ground state with its core levels, 2 runs: 29 s (2 atoms, 5,733 k-points) and 51 s (6 atoms, 896 k-points) on 16 vCPUs.", "VASP, r²SCAN ΔSCF core-level binding energy from a ground state and a core-hole run, 2 runs: 7.5 min (54 atoms, 32 k-points) and 8.0 min (36 atoms, 48 k-points) on 16 vCPUs (AMD EPYC).", "Together these used 4.5 vCPU-hours.", "Its runs, timed or not, include those on its reference."]}}